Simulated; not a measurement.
{"formula": "ScAlO3", "space_group": "P2_1/m", "property": "Seebeck coefficient against doping and temperature", "of": {"carriers": "holes"}, "method": {"name": "Boltzmann equation at a constant relaxation time, on r²SCAN's bands with spin–orbit coupling", "program": "The DFT code and BoltzTraP2 26.3.1", "known_error": "In our only tests with gaps over 1 eV in r²SCAN, on three oxides and TiCoSb, whose gaps reach 2.2 eV, it fell short of all 14 measured coefficients, typically by a third."}, "notes": ["BoltzTraP2 interpolated the bands from 328 k-points that symmetry leaves distinct, and misses further points near the edges by about 1 meV.", "Each mass is that of one parabolic band with as many holes and the same conductivity or Seebeck coefficient.", "The values without an axis are for grains of all orientations side by side. In so low a symmetry the axes are the conductivity's principal ones, which are found anew at each doping and temperature.", "While one sign of carrier conducts, the coefficient depends on how the relaxation time changes with energy, and not on its length. The second set of values has scattering in proportion to the density of states, which in doped crystals missed measurements by more, nearly always falling short, and sometimes had the wrong sign.", "Doping only moves the Fermi level in the static crystal's bands, which is crude at 10²¹ per cm³. Phonon drag and polarons are left out, and whether the crystal can be so doped or so heated isn't calculated.", "The remaining notes are on the crystal's structure and ground state.", "The gap in r²SCAN is typically 20 to 30% too narrow, by our tests."], "caution": "Some of these results are doubtful; see the notes after them.", "structure": {"cell": {"a": 5.157, "b": 3.236, "c": 7.434, "beta": 107.38}, "sites": [["Sc", "2e", 0.0477, 0.25, 0.3257], ["Al", "2e", 0.475, 0.25, 0.8347], ["O", "2e", 0.1943, 0.25, 0.6122], ["O", "2e", 0.6507, 0.25, 0.1063], ["O", "2e", 0.7651, 0.25, 0.7575]], "relaxed_in": "r²SCAN", "starting_structure": "a calculated one from the Alexandria database"}, "values": {"net_doping_per_cm3": [1e+18, 1e+19, 1e+20, 1e+21], "seebeck_coefficient_microvolt_per_K": {"300 K": [756, 558, 361, 175], "600 K": [836, 638, 440, 244], "900 K": [874, 676, 477, 280]}, "seebeck_coefficient_with_scattering_by_density_of_states_microvolt_per_K": {"300 K": [685, 487, 292, 121], "600 K": [787, 588, 391, 201], "900 K": [839, 641, 443, 248]}, "seebeck_coefficient_by_axis_microvolt_per_K": {"best conducting": {"300 K": [741, 543, 346, 161], "600 K": [824, 626, 428, 234], "900 K": [866, 667, 469, 272]}, "second": {"300 K": [779, 581, 384, 192], "600 K": [847, 649, 451, 253], "900 K": [880, 682, 483, 285]}, "third": {"300 K": [781, 582, 385, 195], "600 K": [853, 655, 457, 260], "900 K": [887, 689, 490, 292]}}, "conductivity_over_relaxation_time_1e18_per_ohm_m_s": {"300 K": [0.0095, 0.095, 0.95, 8.8], "600 K": [0.0073, 0.073, 0.73, 7.0], "900 K": [0.0059, 0.059, 0.59, 5.7]}, "conductivity_over_relaxation_time_by_axis_1e18_per_ohm_m_s": {"best conducting": {"300 K": [0.018, 0.18, 1.7, 15], "600 K": [0.012, 0.12, 1.2, 11], "900 K": [0.0093, 0.093, 0.93, 8.9]}, "second": {"300 K": [0.0064, 0.064, 0.64, 6.4], "600 K": [0.0057, 0.057, 0.57, 5.5], "900 K": [0.0048, 0.048, 0.48, 4.6]}, "third": {"300 K": [0.0047, 0.047, 0.47, 4.7], "600 K": [0.0043, 0.043, 0.43, 4.2], "900 K": [0.0037, 0.037, 0.37, 3.6]}}, "fermi_level_below_the_valence_band_top_eV": {"300 K": [-0.16, -0.1, -0.04, 0.03], "600 K": [-0.39, -0.27, -0.15, -0.02], "900 K": [-0.63, -0.45, -0.27, -0.09]}, "conductivity_mass_in_electron_masses": {"300 K": [3.0, 3.0, 3.0, 3.2], "600 K": [3.8, 3.8, 3.9, 4.0], "900 K": [4.8, 4.8, 4.8, 4.9]}, "seebeck_mass_in_electron_masses": {"300 K": [7.7, 7.7, 7.7, 7.7], "600 K": [7.1, 7.1, 7.1, 7.0], "900 K": [6.3, 6.4, 6.3, 6.2]}, "highest_power_factor_over_relaxation_time_1e10_W_per_m_K2_s": {"300 K": 27, "600 K": 42, "900 K": 45}, "doping_at_that_power_factor_per_cm3": {"300 K": 1e+21, "600 K": 1e+21, "900 K": 1e+21}, "seebeck_coefficient_at_that_power_factor_microvolt_per_K": {"300 K": 175, "600 K": 244, "900 K": 280}, "gap_of_these_bands_eV": 5.43}, "ground_state": {"method": "r²SCAN", "program": "dft", "energy_above_hull_meV_per_atom": 31, "magnetic_order": "none"}, "notes_on_the_results": {"notes": ["The bands have a gap of 5.43 eV, against a gap of 5.43 eV without spin–orbit coupling.", "Within 0.3 eV of their top, the valence bands have maxima at a point near k = (0, 0.33, 0.5) (2 valleys), at a point near k = (0, 0.3, 0) (2 valleys, 0.08 eV lower), at the zone-boundary point k = (0.5, 0, −0.5) (one valley, 0.13 eV lower) and at Γ (one valley, 0.27 eV lower). Here k is in the reciprocal axes of the conventional cell. Valleys with a barrier of under 15 meV between them count as one.", "The highest power factor is sought among the dopings of 10¹⁷ to 10²¹ per cm³ that give the coefficient the carriers' own sign, and leave the Fermi level within 0.5 eV of the gap. At 300, 600 and 900 K it is still rising at one of those limits.", "The remaining notes are on the crystal's structure and ground state.", "Another structure of this formula, a measured one (COD 1544886) in space group Pnma, lies 17 meV per atom below the crystal."]}, "run_times": {"this_property": ["r²SCAN+SOC single point with band energies, 2 runs (10 atoms, 80 k-points): 13 s (bands at 98 k-points) and 17 s (bands at 270 k-points) on 16 vCPUs (AMD EPYC).", "BoltzTraP2, band interpolation and Boltzmann transport (10 atoms, 13 bands, 328 irreducible k-points): 7 s on 4 vCPUs (AMD EPYC).", "BoltzTraP2, band interpolation and search for valleys (10 atoms, 13 bands, 328 irreducible k-points): 2 s on 4 vCPUs (AMD EPYC).", "Together these used 8.6 vCPU-minutes."]}}